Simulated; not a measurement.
{"formula": "V4O7", "space_group": "P-1", "property": "dielectric response", "method": {"name": "PBEsol+U (U = 2.4 eV on V) perturbation theory, at 0 K, in its magnetic order", "program": "dft", "known_error": "In our tests of PBEsol on magnetic insulators, nearly all with a U, the electronic permittivity was typically 17% above the measured one (17 crystals, whose mean errors ran from 5 to 40%), and the static one typically 15% off, mostly too high, and at worst by about 43% (19, many measured at room temperature)."}, "notes": ["The indices and the reflectance, at normal incidence, hold well below the gap and above the vibrations, and the polarisability is by Clausius and Mossotti's relation. A single permittivity is a mean over directions, and the single index and the reflectance follow from the mean electronic permittivity. The principal indices are listed lowest first, and the birefringence is their spread.", "Tensors have x along a and y in the plane of a and b, and a Born tensor is that of the atom at its site's listed position, with a row for each direction of the field. An element's sites are numbered in the structure's order.", "The listed frequencies are harmonic, at Γ and transverse, with each degenerate set given once. Stability away from Γ wasn't calculated.", "The remaining notes are on the crystal's structure and ground state.", "In our tests on oxides, the gap in r²SCAN with a U missed measured ones by 0.5 eV on average, and was about as often too wide as too narrow.", "r²SCAN+U can choose the wrong magnetic order, or give one to a crystal that really has none."], "caution": "Some of these results are doubtful; see the notes after them.", "values": {"static_permittivity": 28.6, "electronic_permittivity": 12.3, "ionic_permittivity": 16.2, "refractive_index": 3.51, "principal_refractive_indices": [3.17, 3.312, 4.003], "birefringence": 0.833, "reflectance_below_the_gap": 0.31, "electronic_polarisability_Å3_per_formula_unit": 21.0, "static_permittivity_tensor": [[28.7, 3.3, -7.5], [3.3, 30.9, -5.1], [-7.5, -5.1, 26.2]], "electronic_permittivity_tensor": [[12.8, 1.7, -1.9], [1.7, 12.6, -1.8], [-1.9, -1.8, 11.7]], "born_charges_e": [{"site": "V1", "mean": 3.47, "tensor": [[4.53, -0.46, -0.3], [0.42, 2.35, 0.31], [-0.44, 0.33, 3.54]]}, {"site": "V2", "mean": 4.56, "tensor": [[3.97, 0.53, -0.37], [0.16, 5.47, -0.79], [-0.21, -0.53, 4.24]]}, {"site": "V3", "mean": 4.03, "tensor": [[4.31, 0.29, 0.66], [0.47, 3.39, -0.53], [0.23, -0.78, 4.4]]}, {"site": "V4", "mean": 5.2, "tensor": [[5.39, -0.11, -1.27], [-0.12, 5.39, -0.17], [-1.28, -0.49, 4.81]]}, {"site": "O1", "mean": -2.3, "tensor": [[-2.29, 0.16, -0.56], [0.16, -1.82, 0.17], [-0.31, 0.03, -2.79]]}, {"site": "O2", "mean": -2.11, "tensor": [[-2.61, -0.47, 1.4], [-0.32, -2.09, 0.12], [1.2, 0.3, -1.63]]}, {"site": "O3", "mean": -2.44, "tensor": [[-2.1, -0.07, -0.69], [0.03, -2.83, -0.4], [-0.51, -0.13, -2.39]]}, {"site": "O4", "mean": -2.5, "tensor": [[-1.92, -0.54, 0.33], [-0.64, -2.66, -0.62], [-0.1, -0.18, -2.92]]}, {"site": "O5", "mean": -2.35, "tensor": [[-2.11, -0.74, 1.21], [-1.04, -3.0, 1.01], [1.14, 0.8, -1.94]]}, {"site": "O6", "mean": -2.61, "tensor": [[-3.58, 0.99, -1.6], [0.24, -1.43, -0.42], [-0.71, -0.43, -2.82]]}, {"site": "O7", "mean": -2.95, "tensor": [[-3.6, 0.41, 1.19], [0.64, -2.76, 1.33], [0.99, 1.09, -2.49]]}], "infrared_active_frequencies_cm-1": [173, 193, 215, 221, 228, 258, 279, 292, 297, 311, 319, 336, 350, 355, 364, 387, 395, 419, 442, 458, 467, 476, 495, 516, 549, 579, 586, 613, 642, 661], "permittivity_that_each_adds": [0.76, 0.61, 0.21, 0.86, 2.22, 0.83, 1.08, 0.56, 0.67, 0.33, 0.23, 0.99, 0.47, 0.19, 0.49, 0.58, 0.41, 0.24, 0.41, 0.52, 0.18, 1.29, 0.45, 0.36, 0.32, 0.26, 0.29, 0.24, 0.01, 0.19], "other_optical_frequencies_cm-1": [157, 173, 184, 196, 204, 212, 221, 234, 269, 293, 301, 319, 332, 339, 364, 372, 385, 402, 404, 419, 430, 447, 461, 483, 499, 509, 527, 541, 566, 592, 614, 665, 724], "highest_polar_longitudinal_frequency_cm-1": 695}, "structure": {"cell": {"a": 5.553, "b": 6.854, "c": 6.966, "alpha": 63.31, "beta": 71.54, "gamma": 76.48}, "sites": [["V", "2i", 0.193, 0.0972, 0.2565], ["V", "2i", 0.1868, 0.102, 0.7542], ["V", "2i", 0.2754, 0.6319, 0.5925], ["V", "2i", 0.2776, 0.6259, 0.0893], ["O", "2i", 0.03, 0.1689, 0.0155], ["O", "2i", 0.0852, 0.4001, 0.2513], ["O", "2i", 0.1656, 0.7726, 0.302], ["O", "2i", 0.2008, 0.944, 0.5727], ["O", "2i", 0.3576, 0.3294, 0.5929], ["O", "2i", 0.4041, 0.525, 0.8496], ["O", "2i", 0.4528, 0.8902, 0.8708]], "relaxed_in": "r²SCAN+U (U = 1 eV on V)", "starting_structure": "a measured one from the Crystallography Open Database"}, "ground_state": {"method": "r²SCAN+U", "program": "dft", "energy_above_hull_meV_per_atom": 0, "magnetic_order": "ferromagnetic"}, "notes_on_the_results": {"notes": ["Perturbation theory here doesn't take r²SCAN+U with spin, so the crystal was relaxed again in PBEsol+U, with a U of 2.4 eV on V. These results are for that crystal, and the structure that is given is the one from which it began. The new cell is 0.6% smaller, and its gap on the k-mesh is 0.38 eV.", "Of the 16.2 that the ions add to the mean permittivity, 2.22 comes from the vibration at 228 cm⁻¹ (kinetic energy 67% O and 33% V). The lowest vibration that adds 0.1 or more is at 173 cm⁻¹ (80% V and 20% O), and adds 0.76. The polar vibrations' mean frequency, weighted by what each adds and taken over inverse squares, is 288 cm⁻¹.", "The lowest optical vibration's kinetic energy is 77% V and 23% O, and the highest one's 86% O and 14% V.", "With so narrow a gap the electronic permittivity can be far off.", "The structure's symmetry forbids piezoelectricity.", "A separate calculation in HSE06, on the structure that is given, gave a mean electronic permittivity of 6.64. HSE06 was usually the nearer to measurement in our tests on magnets, so this record's electronic permittivity and indices may be too high by more than its known error says. But with so narrow a gap HSE06's can be far off too.", "The remaining notes are on the crystal's structure and ground state.", "Learned potentials relaxed some other structures of this formula and put them higher, and DFT didn't calculate them, so one may still be lower."]}, "run_times": {"this_property": ["PBEsol+U single point, 4 runs (22 atoms, spin-polarised): from 9 s (36 k-points, light settings) to 42 s (48 k-points) on 4 vCPUs (AMD EPYC), summing to 93 s.", "PBEsol+U single point, 2 runs (22 atoms, spin-polarised): 50 s (175 k-points) and 67 s (256 k-points) on 16 vCPUs (AMD EPYC).", "PBEsol+U search for the lowest filling of the orbitals, 2 runs (22 atoms, 12 k-points, spin-polarised, light settings): 7 to 78 s each on 4 vCPUs (AMD EPYC).", "PBEsol+U relaxation (22 atoms, 96 k-points, spin-polarised, 7 steps): 4.8 min on 16 vCPUs (AMD EPYC).", "PBEsol+U single point with band energies, 2 runs (22 atoms, 175 k-points, spin-polarised): 52 s (bands at 29 k-points) and 56 s (bands at 318 k-points) on 16 vCPUs.", "PBEsol+U DFPT Γ-point phonons, permittivity and Born charges with their ground state (22 atoms, 175 k-points, 288-point k-mesh for the field's response in a reduced basis, spin-polarised): 56 min on 32 vCPUs (AMD EPYC).", "Together these used 32 vCPU-hours."]}}